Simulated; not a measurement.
{"formula": "Cu2In2Te3S", "space_group": "C2", "property": "point defect", "of": {"defect": "S vacancy"}, "method": {"name": "HSE06 supercell at one k-point, with the atoms held where r²SCAN+rVV10 left them after a search in PBEsol, and corrected for its size", "program": "VASP 6.6.1, with our DFT code for the band gap and the permittivities, and pydefect 0.10.1 for the correction", "known_error": "Seven anion vacancies' levels were 0.5 eV from measured ones on average."}, "notes": ["The remaining notes are on the crystal's structure and ground state.", "r²SCAN+rVV10 puts Cu's and Ag's filled d levels too high, so such a compound's gap is typically 0.6 to 1.1 eV too narrow, and can close.", "With spin–orbit coupling a gap in r²SCAN+rVV10 is usually too narrow, so it needn't be nearer the real one than the gap without."], "caution": "Some of these results are doubtful; see the notes after them.", "values": {"host_band_gap_eV": 0.99, "stable_charges": [0, -1], "transition_levels": [{"charges": "0/-1", "above_valence_band_eV": 0.94, "below_conduction_band_eV": 0.06}]}, "structure": {"cell": {"a": 13.473, "b": 6.014, "c": 6.04, "beta": 116.6}, "sites": [["Cu", "4c", 0.1131, 0, 0.8351], ["In", "4c", 0.1203, 0.4564, 0.3844], ["Te", "2a", 0, 0.759, 0], ["Te", "4c", 0.2492, 0.7257, 0.7884], ["S", "2b", 0, 0.2036, 0.5]], "relaxed_in": "r²SCAN+rVV10", "starting_structure": "a calculated one from the Open Quantum Materials Database"}, "ground_state": {"method": "r²SCAN+rVV10", "program": "our DFT code", "energy_above_hull_meV_per_atom": 20, "magnetic_order": "none"}, "notes_on_the_results": {"notes": ["Charges from +2 to −2 were calculated, in a supercell of 48 atoms whose images lie 11.3 Å apart. There, at one mean-value k-point, away from Γ, VASP relaxed 13 defect structures with PBEsol, and then, with r²SCAN+rVV10, the best at each charge that the defect held. A relaxation stops, often at its first step in the second functional, once it is predicted to gain under 4 meV more in the first or 8 meV in the second, and that gain is counted. One that runs out of steps may have up to 50 meV left. The size correction (after Kumagai and Oba) uses a static permittivity of 12.5 to 13.7 by axis, from our DFT code's perturbation theory with r²SCAN. That functional gives this crystal a direct gap of only 0.45 eV, so the permittivity is a rough one, from a coarse k-mesh that avoids the points of high symmetry.", "VASP then ran HSE06 on three of the defect's structures and on the perfect cell, with the atoms held. Those are the states that were stable in r²SCAN or might become so, and the hybrid hasn't tested any other charge. The valence-band top is the perfect cell's highest level, moved by r²SCAN's step from its k-point to the true top, and the gap of 1.0 eV is HSE06's by our DFT code. These values leave out spin–orbit coupling, which narrows the ground state's gap by 0.12 eV.", "As the Fermi level rises through the gap, the defect's charge goes from 0 to −1. (0/−1) lies 0.94 eV above the valence-band top and 0.06 eV below the conduction-band bottom. No positive state was found to be stable in the gap.", "Counting from the valence-band top, the study from r²SCAN+rVV10's energies, in the same gap, has (0/−1) at 0.99 eV.", "At a charge of 0, its 2 nearest Cu (at first 2.27 Å away) move by up to 0.6 Å outwards and 0.4 Å inwards, and its 2 nearest In (at first 2.54 Å away) move about 0.65 Å inwards. At a charge of −1, with one unpaired electron and 60% of the atoms' spin on two In, two Te and one Cu, its 2 nearest Cu (at first 2.27 Å away) move by up to 0.6 Å outwards and 0.4 Å inwards, and its 2 nearest In (at first 2.54 Å away) move about 0.65 Å inwards.", "The level (0/−1) lies so near the conduction-band bottom that the charge −1 may not be stable."]}, "run_times": {"this_property": ["Our DFT code, r²SCAN single point, 2 runs (8 atoms): 14 s (50 k-points) and 20 s (200 k-points) on 4 vCPUs.", "Our DFT code, r²SCAN single point with band energies, 3 runs (8 atoms): from 10 s (5×5×5 k-mesh, bands at 4 k-points) to 40 s (96 k-points, bands at 194 k-points) on 4 vCPUs, summing to 67 s.", "Our DFT code, HSE06 single point with band energies (8 atoms, 75 k-points, bands at 1 k-point): 2.0 min on 16 vCPUs (Intel Xeon).", "Our DFT code, HSE06 single point (8 atoms, 75 k-points): 62 s on 16 vCPUs (AMD EPYC).", "Our DFT code, r²SCAN DFPT permittivity and Born charges with their ground state (8 atoms, 48 k-points): 6.6 min on 4 vCPUs (AMD EPYC 9R45).", "Our DFT code, r²SCAN DFPT Γ-point phonons with their ground state (8 atoms, 48 k-points): 29 min on 4 vCPUs (AMD EPYC 9R45).", "pydefect, finite-size charge corrections, 13 runs: 1 to 3 s each on 4 vCPUs (AMD EPYC), summing to 28 s.", "Its runs, timed or not, include those on the perfect crystal, and the semilocal search for the defect's structures."]}}